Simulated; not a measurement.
{"formula": "LiNi(SO4)2", "space_group": "P1", "property": "Bader charges", "method": {"name": "r²SCAN+U (U = 2.4 eV on Ni), with Bader's analysis of the density", "program": "our DFT code", "known_error": "In our tests on over 100 crystals, our DFT code's and VASP's mean charges of an element differed by 0.01 e in the median, and by about 0.3 e at most, in perchlorates, where our DFT code's match a calculation with all the electrons."}, "notes": ["Sites are numbered by element in the order of the structure's list, and are given only where an element's atoms differ by 0.05 e or more.", "A Bader charge is not an oxidation state: in a salt it's usually smaller, and in an alloy it also counts how the atoms share the space.", "Our own script averages the atoms' charges, and gives any maximum of the density on a bond between two like atoms of a non-metal or metalloid to those atoms.", "The remaining notes are on the crystal's structure and ground state.", "In our tests on oxides of divalent Mn or Ni, the gap in r²SCAN with a U was mostly too narrow, by up to 1.8 eV.", "r²SCAN+U can choose the wrong magnetic order, or give one to a crystal that really has none."], "caution": "The crystal's structure or ground state is in some doubt; see the notes after the results.", "values": {"mean_charges_e": {"Li": 0.92, "Ni": 1.54, "S": 4.1, "O": -1.33}, "charges_of_unlike_sites_e": {"Ni1": 1.58, "Ni2": 1.54, "Ni3": 1.52, "O1": -1.33, "O2": -1.41, "O3": -1.27, "O4": -1.36, "O5": -1.21, "O6": -1.3, "O7": -1.29, "O8": -1.33, "O9": -1.42, "O10": -1.38, "O11": -1.36, "O12": -1.28, "O13": -1.32, "O14": -1.38, "O15": -1.32, "O16": -1.38, "O17": -1.23, "O18": -1.34, "O19": -1.26, "O20": -1.37, "O21": -1.26, "O22": -1.35, "O23": -1.4, "O24": -1.43}, "mean_basin_volumes_Å3": {"Li": 3.1, "Ni": 8.3, "S": 3.5, "O": 15.1}}, "structure": {"cell": {"a": 8.165, "b": 8.151, "c": 8.807, "alpha": 90.16, "beta": 117.11, "gamma": 119.42}, "sites": [["Li", "1a", 0, 0, 0], ["Li", "1a", 0.0834, 0.926, 0.6874], ["Li", "1a", 0.3113, 0.7514, -0.0017], ["Ni", "1a", 0.0642, 0.4129, 0.167], ["Ni", "1a", 0.6603, 0.2151, 0.555], ["Ni", "1a", 0.6877, 0.7228, 0.0951], ["S", "1a", 0.1726, 0.1216, 0.3736], ["S", "1a", 0.1668, 0.3254, 0.8783], ["S", "1a", 0.5701, 0.8103, 0.3734], ["S", "1a", 0.5975, 0.0299, 0.8854], ["S", "1a", 0.8659, 0.6031, 0.8798], ["S", "1a", 0.882, 0.5312, 0.3771], ["O", "1a", 0.0085, 0.6785, 0.5457], ["O", "1a", 0.0183, 0.9364, 0.2223], ["O", "1a", 0.0383, 0.5631, 0.3203], ["O", "1a", 0.0519, 0.5851, 0.0146], ["O", "1a", 0.0886, 0.2535, 0.3347], ["O", "1a", 0.1101, 0.2766, 0.0237], ["O", "1a", 0.1789, 0.0839, 0.5363], ["O", "1a", 0.2385, 0.1968, 0.8677], ["O", "1a", 0.3416, 0.5367, 0.9367], ["O", "1a", 0.3868, 0.9367, 0.8761], ["O", "1a", 0.387, 0.216, 0.3894], ["O", "1a", 0.3926, 0.6, 0.3244], ["O", "1a", 0.4974, 0.9394, 0.3884], ["O", "1a", 0.5733, 0.0595, 0.716], ["O", "1a", 0.6081, 0.8463, 0.2196], ["O", "1a", 0.6868, 0.9029, 0.9324], ["O", "1a", 0.6959, 0.543, 0.2386], ["O", "1a", 0.7156, 0.5715, 0.941], ["O", "1a", 0.747, 0.2206, 0.0313], ["O", "1a", 0.7422, 0.4612, 0.7078], ["O", "1a", 0.767, 0.3285, 0.387], ["O", "1a", 0.7665, 0.8524, 0.5335], ["O", "1a", 0.9731, 0.2825, 0.7122], ["O", "1a", 0.9847, 0.8051, 0.871]], "relaxed_in": "r²SCAN+U (U = 2.4 eV on Ni)", "starting_structure": "a calculated one from the Alexandria database"}, "ground_state": {"method": "r²SCAN+U", "program": "our DFT code", "energy_above_hull_meV_per_atom": 83, "magnetic_order": "ferrimagnetic", "kind_of_order_is_decided_in_this_method": false}, "notes_on_the_results": {"notes": ["The basins leave out 4% of the cell, where the density is under 0.001 electrons per bohr³.", "The remaining notes are on the crystal's structure and ground state.", "The magnetic order is undecided, since the lowest states are too close to rank with confidence."]}, "run_times": {"this_property": ["Our DFT code, r²SCAN+U single point with Bader charges (36 atoms, 126 k-points, spin-polarised): 4.7 min on 16 vCPUs (Intel Xeon)."]}}